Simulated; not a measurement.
{"formula": "Cs2SnAs2", "space_group": "Ibam", "property": "electronic permittivity and Born charges", "method": {"name": "HSE06 perturbation theory, with the ions held, on the structure from r²SCAN+rVV10", "program": "dft", "known_error": "In our tests of HSE06 on 19 crystals without moments, the electronic permittivity was typically 2% from the measured one, and at worst 35% too low."}, "notes": ["The indices and the reflectance, at normal incidence, hold well below the gap and above the vibrations, and the polarisability is by Clausius and Mossotti's relation. A single permittivity is a mean over directions, and the single index and the reflectance follow from the mean electronic permittivity. The principal indices are listed lowest first, and the birefringence is their spread.", "Tensors have x along a and y in the plane of a and b, and a Born tensor is that of the atom at its site's listed position, with a row for each direction of the field.", "The structure's stability wasn't tested in HSE06.", "The values leave out spin–orbit coupling.", "The remaining notes are on the crystal's structure and ground state.", "The gap in r²SCAN+rVV10 is typically 20 to 30% too narrow, by our tests."], "caution": "Some of these results are doubtful; see the notes after them.", "structure": {"cell": {"a": 7.707, "b": 14.698, "c": 6.932}, "sites": [["Cs", "8j", 0.1598, 0.3531, 0], ["Sn", "4a", 0, 0, 0.25], ["As", "8j", 0.1758, 0.099, 0]], "relaxed_in": "r²SCAN+rVV10", "starting_structure": "a measured one from the Crystallography Open Database"}, "values": {"electronic_permittivity": 5.69, "refractive_index": 2.38, "principal_refractive_indices": [2.189, 2.202, 2.725], "birefringence": 0.536, "reflectance_below_the_gap": 0.167, "electronic_polarisability_Å3_per_formula_unit": 28.6, "electronic_permittivity_tensor": [[4.85, 0, 0], [0, 4.79, 0], [0, 0, 7.43]], "born_charges_e": [{"site": "Cs", "mean": 1.3, "tensor": [[1.36, 0.35, 0], [0.17, 1.29, 0], [0, 0, 1.24]]}, {"site": "Sn", "mean": 1.97, "tensor": [[0.88, 0, 0], [0, 0.83, 0], [0, 0, 4.2]]}, {"site": "As", "mean": -2.28, "tensor": [[-1.8, -0.51, 0], [-0.51, -1.71, 0], [0, 0, -3.34]]}]}, "ground_state": {"method": "r²SCAN+rVV10", "program": "dft", "energy_above_hull_meV_per_atom": 0, "magnetic_order": "none"}, "notes_on_the_results": {"notes": ["Those differ slightly, which adds to the error of any difference between the runs, and can by itself fail a check.", "The field's k-mesh was a little too coarse. So HSE06's response is corrected by two thirds of the change that r²SCAN shows from that mesh to a converged one, since HSE06's electronic permittivity changed by about that share in our tests. Uncorrected, the mean electronic permittivity is 5.55.", "Where the gap without exact exchange is narrow or closed, as it is here, HSE06's electronic permittivity can be far off."]}, "run_times": {"this_property": ["HSE06 single point (10 atoms, 16 k-points): 16 s on 16 vCPUs (AMD EPYC).", "HSE06 DFPT permittivity and Born charges with their ground state (10 atoms, 16 k-points): 13 min on 32 vCPUs (AMD EPYC).", "r²SCAN DFPT permittivity and Born charges with their ground state (10 atoms, 16 k-points): 5.5 min on 4 vCPUs (AMD EPYC).", "r²SCAN DFPT permittivity and Born charges with their ground state (10 atoms, 48 k-points, 5×5×5 k-mesh for the density and further k-points of its own for the field's response): 33 s on 16 vCPUs (AMD EPYC).", "Together these used 7.6 vCPU-hours."]}}